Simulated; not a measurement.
{"material": "amorphous Si₅₆Al₃₀P₁₄ oxide", "nominal_atomic_percent": {"Al": 10.27, "O": 65.75, "P": 4.79, "Si": 19.18}, "how_its_cells_were_made": "The learned potential PET-MAD-S 1.6 cooled 6 melts of about 100 atoms (starting temperature 3900 to 4400 K) at 86 to 97 K/ps, with its pressure corrected to DFT's, to 45% of their starting temperature, and then to 300 K in a few ps. VASP, in r²SCAN+rVV10 without spin, then relaxed each glass's atoms and volume at 0 K. Springs kept the hot anions from pairing. So fast a quench leaves more disorder than a real glass has, and the composition may really crystallise or unmix.", "cell": "Number 2 of 6. One cell's values scatter about the glass's.", "atoms_in_the_cell": {"Al": 9, "O": 64, "P": 5, "Si": 19}, "structure": {"method": "A learned potential's quench, last relaxed in r²SCAN+rVV10 by our DFT code.", "cubic_cell_side_angstrom": 10.996, "positions_angstrom": {"Al": [[3.76, 9.03, 8.06], [7.37, 2.9, 10.18], [3.18, 6.0, 0.91], [8.8, 5.18, 9.86], [1.78, 2.0, 1.44], [1.57, 3.52, 8.41], [9.5, 6.49, 1.51], [1.97, 5.06, 5.74], [4.89, 7.34, 3.05]], "O": [[3.79, 7.06, 4.46], [3.25, 4.14, 8.54], [4.39, 4.85, 0.65], [8.3, 8.4, 6.0], [5.34, 2.27, 4.94], [4.15, 1.85, 7.29], [1.76, 1.84, 7.87], [8.86, 8.07, 1.41], [9.69, 10.39, 0.43], [2.36, 3.51, 5.16], [5.02, 10.02, 0.54], [0.37, 3.09, 1.2], [10.12, 5.96, 10.89], [4.96, 3.03, 2.48], [5.19, 8.88, 4.02], [3.07, 9.96, 2.37], [0.33, 6.48, 8.61], [7.53, 10.55, 4.68], [7.09, 3.9, 3.86], [9.89, 6.38, 6.37], [8.98, 3.63, 10.78], [7.05, 4.25, 9.07], [10.42, 1.58, 10.22], [0.65, 10.43, 9.54], [1.93, 6.09, 10.75], [9.44, 4.72, 8.3], [3.31, 5.75, 6.68], [2.79, 9.33, 4.88], [7.88, 10.59, 7.38], [7.96, 1.51, 9.36], [5.95, 2.73, 0.12], [8.07, 6.24, 4.53], [3.24, 2.46, 0.58], [0.53, 3.83, 9.71], [1.43, 8.05, 3.02], [2.64, 9.28, 10.87], [5.89, 0.05, 9.07], [4.03, 7.66, 1.49], [5.18, 4.1, 6.85], [5.01, 8.72, 9.24], [2.21, 8.42, 8.51], [2.35, 5.78, 2.48], [10.87, 6.26, 2.56], [6.68, 1.83, 7.14], [7.33, 9.44, 10.64], [7.66, 6.54, 9.64], [1.19, 6.15, 4.66], [2.22, 1.81, 3.12], [3.14, 10.68, 7.72], [2.54, 0.95, 5.64], [9.91, 10.55, 5.67], [5.08, 5.91, 8.48], [4.47, 8.54, 6.49], [9.36, 0.67, 3.39], [7.24, 6.19, 7.04], [7.7, 10.24, 2.16], [6.02, 6.13, 2.91], [6.97, 1.4, 3.09], [8.35, 5.35, 2.04], [0.82, 4.56, 7.04], [0.68, 10.41, 3.74], [1.08, 0.46, 0.95], [0.38, 8.13, 10.53], [0.25, 1.77, 4.87]], "P": [[1.22, 6.51, 3.18], [4.09, 8.46, 5.03], [4.16, 4.97, 7.66], [7.88, 0.2, 3.32], [2.84, 1.04, 7.16]], "Si": [[1.47, 9.07, 9.77], [8.35, 6.77, 6.01], [8.42, 9.99, 6.0], [4.61, 3.25, 0.87], [1.86, 2.1, 4.61], [5.83, 9.78, 10.11], [6.76, 5.77, 8.55], [10.6, 0.37, 4.46], [6.05, 2.72, 3.56], [1.97, 9.52, 3.46], [7.13, 0.74, 8.27], [10.97, 0.2, 10.82], [10.59, 3.06, 10.8], [0.51, 6.56, 10.2], [10.56, 5.53, 7.57], [5.39, 2.51, 6.51], [8.45, 9.47, 0.82], [7.39, 5.41, 3.31], [3.69, 9.27, 1.04]]}}, "density": {"method": "The volume that VASP's r²SCAN+rVV10 gave after the learned potential's quench.", "known_error": "It was 4% from the measured density (root mean square) in 45 oxide glasses and dense films.", "g_per_cm3": 2.44}, "thermal_conductivity": {"method": "Calculated by the harmonic theory of Allen and Feldman, in r²SCAN+rVV10 without spin, by our plane-wave PAW DFT code. That relaxed the cell's atoms again at its volume, to 0.003 eV/Å, and found its force constants by perturbation theory, at 500 eV and Γ. They were interpolated to 4×4×4 wavevectors, with the long-ranged forces of the Born charges. A mode's diffusivity sums its couplings to the others by the heat flux, and we gave that sum's delta function a Gaussian's standard deviation of 1.5 meV, which is four spacings of the lower half of the modes. The modes have Bose–Einstein statistics, and the structure is frozen at every temperature. Anharmonicity, the long free paths of sound waves, any electrons' heat and a film's interfaces are left out.", "known_error": "It usually reads low, and it failed its check on films. For about 55 bulk oxide glasses at room temperature, it gave a median 0.8 of the measured value, and 0.65 to 1.1 for eight in ten. About a quarter of those were measured as diffusivities, which we multiplied by our own heat capacities. For 19 oxide and nitride films the median was 0.8 too, but that range was 0.5 to 1.6, and it predicted the changes between one laboratory's films no better than assuming none. In–Zn and In–Ga–Zn oxides read 0.45 to 0.75, and no oxide of Hf or Zr could be checked. Other temperatures are nearly unchecked, and the cold values can be much lower still, as Si₃N₄'s was at 100 K.", "at_300_k_w_per_m_k": 0.948, "along_x_y_and_z_at_300_k_w_per_m_k": [1.06, 0.872, 0.908], "by_temperature_w_per_m_k": {"100 K": 0.47, "150 K": 0.656, "200 K": 0.785, "250 K": 0.878, "300 K": 0.948, "400 K": 1.04, "500 K": 1.1, "600 K": 1.14}}, "dielectric_response": {"method": "Perturbation theory in r²SCAN+rVV10 by our DFT code, on a shifted 2×2×2 mesh, with the ions' part from the harmonic modes at Γ. One soft mode can dominate that part in a cell.", "known_error": "These weren't themselves checked against measurements. In 356 oxide cells both constants were a median 2% above those of a method in VASP, whose static constant erred by about 25% against measured oxides. That one was 1.6 to 1.8 times too high for five of nine films with much La or Zr, and only 0.4 to 0.6 of the four highest measured constants, those of Nb₂O₅, SrTa₂O₆, LaLuO₃ and a bismuth borate.", "electronic_dielectric_constant": 2.29, "static_dielectric_constant": 4.54, "mean_born_charges_e": {"Al": 2.71, "O": -1.62, "P": 3.5, "Si": 3.26}}, "run_times": ["r²SCAN+rVV10 relaxation, perturbation theory with a field and Allen–Feldman sums in our DFT code (97 atoms): 348 s on 16 vCPUs (AMD EPYC)."]}